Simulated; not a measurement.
{"formula": "Ba3Ce2(CO3)5F2", "space_group": "C2/m", "property": "magnetic ground state among collinear orders", "method": {"name": "r²SCAN+U (U = 1 eV on Ce)", "program": "dft", "known_error": "On oxides and halides of Ce and uranium we have tested it on only two measured magnets, which are too few to give its error."}, "notes": ["The moments are spins alone, and a site's is that within a sphere whose radius is about 0.4 of its atom's shortest bond.", "A label such as Ce1 counts that element's sites, in the structure's order.", "The electrons with a U may settle in several states, and this is the lowest that a search found in this cell. The moment on Ce is the spin alone, without the orbital moment, which opposes the spin and is usually larger.", "In our tests on UO₂, CeO₂ and CeF₃, the gap in r²SCAN+U was about 1 to 3 eV too narrow (against the measured gaps in Chen and Kaltsoyannis, J. Phys. Chem. C 126, 11426, 2022; Lukens et al., Chemical Science, 2023; and Itoh et al., Journal of Luminescence, 2009)."], "caution": "Some of these results are doubtful; see the notes after them.", "values": {"magnetic_order": "ferromagnetic", "kind_of_order_is_decided_in_this_method": false, "net_moment_μB_per_formula_unit": 2.0, "magnetisation_T": 0.065, "site_moments_μB": {"Ce1": 0.94, "Ce2": 0.95}, "list_of_orders": [{"order": "spins opposed in all of the Ce1–Ce2 pairs at 5.17 Å, none at 6.56 Å and none at 6.75 Å", "energy_meV_per_magnetic_atom": -0.1}, {"order": "spins opposed in all of the Ce1–Ce2 pairs at 5.17 Å, none at 6.56 Å and all at 6.75 Å", "energy_meV_per_magnetic_atom": -0.1}, {"order": "spins opposed in none of the Ce1–Ce2 pairs at 5.17 Å, all at 6.56 Å and all at 6.75 Å", "energy_meV_per_magnetic_atom": -0.1}, {"order": "spins opposed in none of the Ce1–Ce2 pairs at 5.17 Å, all at 6.56 Å and none at 6.75 Å", "energy_meV_per_magnetic_atom": -0.1}, {"order": "parallel spins", "energy_meV_per_magnetic_atom": 0}]}, "structure": {"cell": {"a": 21.415, "b": 5.088, "c": 13.222, "beta": 94.74}, "sites": [["Ba", "2a", 0, 0, 0], ["Ba", "2d", 0, 0.5, 0.5], ["Ba", "4i", 0.1858, 0, 0.5952], ["Ba", "4i", 0.3076, 0, 0.8992], ["Ce", "4i", 0.1004, 0, 0.3148], ["Ce", "4i", 0.395, 0, 0.2116], ["C", "4i", 0.0411, 0, 0.7006], ["C", "4i", 0.15, 0, 0.9601], ["C", "4i", 0.2543, 0, 0.2243], ["C", "4i", 0.3392, 0, 0.598], ["C", "4i", 0.4516, 0, 0.8535], ["O", "4i", 0.0992, 0, 0.7344], ["O", "4i", 0.1943, 0, 0.2196], ["O", "4i", 0.2055, 0, 0.0032], ["O", "4i", 0.3976, 0, 0.6319], ["O", "4i", 0.4904, 0, 0.1139], ["O", "8j", 0.0121, 0.2188, 0.6869], ["O", "8j", 0.0781, 0.2809, 0.1593], ["O", "8j", 0.1208, 0.2186, 0.9413], ["O", "8j", 0.1893, 0.2799, 0.4158], ["O", "8j", 0.2149, 0.2829, 0.7757], ["F", "4i", 0.0727, 0, 0.4846], ["F", "4i", 0.3754, 0, 0.3876]], "relaxed_in": "r²SCAN+U (U = 1 eV on Ce)", "starting_structure": "a calculated one from the Materials Project"}, "ground_state": {"method": "r²SCAN+U", "program": "dft", "energy_above_hull_meV_per_atom": 1}, "notes_on_the_results": {"notes": ["By their coarse meshes of k-points, the list's energies can be several meV off.", "The lowest orders that were compared lie within 1 meV per magnetic atom of each other, so in this method the crystal would order only below about 10 K, if at all, unless other pairs of spins couple more strongly.", "The magnetic order is undecided, since the lowest states are too close to rank with confidence. One of them has opposed spins and no net moment, and the values are for another. The pairs that O bridges at over 140° are Ce–O–Ce at 5.09 Å (149°) and 5.17 Å (149°).", "This is the lowest state found from 27 collinear starts. The list's distances and energies, per Ce, are from rougher runs with fewer k-points, on the structure relaxed from parallel spins. The differences below zero are too small for those runs to tell, and the lowest had no final run. The list leaves out further states, from 0.0 up."]}}